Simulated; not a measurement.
{"film": "HfN", "face": "HfN(100)", "precursor": "HfCpCl3", "co_reactants": ["N2H4"], "abbreviations": {"CpH": "cyclopentadiene, C5H6", "Cp": "cyclopentadienyl, C5H5"}, "about": "A calculated cycle of thermal atomic layer deposition (ALD), in growth on one face of the film itself, so it says nothing of nucleation on another material. Its values are calculated, and use a measurement only where they say so. The precursor and the process may never have been tried, and volatility wasn't calculated. * marks an adsorbed species, (g) a gas and (s) a solid. Formulas show which atoms are joined, and no multiple bonds.", "caveat": "In rev-vdW-DF2's tests of this slab with Cl, CO and an adatom, a finer k-mesh than the energies' moved an energy of adsorption by up to 0.02 eV (1.1%), a wider cell (where the site was the same) by 0.01 eV (0.6%), and more held layers by 0.07 eV (3.0%), where the percentages are of those energies' mean size. Its low work function can bring the program's warning of density in the vacuum, but 7.5 Å more vacuum moved the energies of NH₃, NH₂ and Br by at most 0.001 eV (0.1% of their binding). Vibrations are taken on a rigid slab, so by the reduced mass the stretch of a bond to one of its N, other than H's, can be a quarter or more too low.", "series": ["Thermal ALD on HfN(100) with N2H4, in which the metal's precursor changes", "Thermal ALD on HfN(100) from HfCpCl3, in which the co-reactant changes", "Thermal ALD from HfCpCl3 and N2H4, in which the film or its face changes"], "conditions": "HfCpCl3 at 10 Pa for 2 s, then N2H4 at 100 Pa for 10 s, each followed by 5 s in vacuum.", "method": {"slab": "The slab was cut from the crystal at rev-vdW-DF2's lattice (a = 4.529 Å), and is 6.9 Å thick, with its lowest 50% of atoms held and Hf and N outermost. In rev-vdW-DF2 it had the lowest surface energy of 6 endings with the film's own formula, of 6 low-index faces that aren't polar, each in its smallest cell.", "dft": "Plane-wave PAW DFT in our DFT code. Each adsorbed fragment and each step was calculated alone on a slab about 11 to 14 Å wide. Learned potentials proposed poses and paths, and rev-vdW-DF2 gave the structures and the adsorbates' harmonic vibrations. r²SCAN+rVV10, optB88-vdW and RPBE are single points on those. optB88-vdW is close kin to rev-vdW-DF2, so their agreement shows little. RPBE has no dispersion, and can leave a molecule unbound on those structures, which acts as a false barrier to its landing, so its kinetics means little for bulky precursors.", "network": "The steps were listed by rule: the loss of each ligand, the scissions of small fragments, chosen transfers of H and of ligands, and the ways to volatile products. A step outside that list may be faster. A metal complex or silane that any of our cycles doses is taken only in the pose in which it lands, even where a step makes it on the face. Some have a form that is lower by 0.2 to about 2 eV, so such a step can be far too slow. A larger ligand breaks down only by the one or two routes that a rough search with the learned potential PET-MAD found easiest, and takes H in one order. That choice matters: for one Ru precursor, adding other cycles' carbon fragments cut the growth 7 to 600 times, and the precursor's own deposition thousands of times. On a nitride the metal can also take one NH3, or a fragment of it, which may have fewer H as ligands leave. It keeps that while its other ligands leave in one assumed order. The metal and its N then join a nitride as at a kink, bare or with one adsorbed O, or in the further run with one halogen, and nitrides can grow in every run. No N bridges two adsorbed metal atoms, and the slab's own N can be bonded to, but leaves only by way of the solid. An amine or a hydrazine gives the metal N only by breaking on the face. For crowding, species with only N, H and the metal count as a co-reactant's, whichever reactant brought their N.", "rates": "Harmonic transition-state theory, on the adsorbates' own modes less a saddle's lowest, with those under 50 cm⁻¹ raised to that, and ideal gases with their full entropy. There's no tunnelling, and equivalent paths count once. Diffusion and a molecule's landing in its adsorbed state are assumed to have no barrier. An atom joins or leaves a solid, with no barrier, as a bare adatom. On a flat face a lone one usually lies well above the solid, so the last ligand may leave more easily at a real step or island. A metal atom can also do so with one of the face's O, as at a kink, and in a further run with one halogen. Either can give etching, which may or may not be real. Where DFT's layers of a compound film's own elements, or of Al or Zn, gather into islands, atoms also pass straight between those and the solids, which can speed etching as well as growth, though a step's values are a lone adatom's. Other atoms first have to leave theirs.", "simulation": "Our own mean-field rate equations, with 15 sites a nm² and nothing fitted to measurements, ran from the clean face for up to 100 cycles. Residues can go on building up for thousands, so even a growth that isn't marked as still changing may later fall, or stop. By-products never return, one with a metal, Si or B but no C or H leaves no faster than its vapour pressure in that functional allows (where it isn't also a reactant, and the calculated solids and 100 Pa of O2 can make it up; RPBE's is often many powers of ten above the others', and can give false etching), and the face keeps its structure. In a cycle, residues stay on top and block the face, and a solid that their chemical potentials favour is only noted. The precursor was also run by itself, on the steps that all its cycles on this face share, and once more with its metal's carbides, nitrides, oxides and phosphides free to grow and one atomic layer of the film within reach. Any carbon of its own can also become graphite, with no barrier, in a third such run, and in no other. In those three its own O, and its N except on a nitride, are crowded as its other fragments are. No other solid has a surface of its own, so the model can miss the growth of an oxide that ends a real window. The cycles ended sooner only where they repeated exactly, or were very slow to integrate. Any others are marked as still changing if their deposit varied by over 5% plus 0.005 atoms a nm² in the last 30, unless they swing. A swing's mean can depend on the time steps. The metal and each calculated compound of the film's two elements can grow, with no barrier to nucleation or to mixing, though a bare metal atom reaches a compound only through its pure solid, and one atomic layer of the earlier film can react in each cycle, or in the whole of a reactant's run by itself. Many windows rest on that depth. Bare foreign adatoms that are under 1e-20 a site name no solid, unless the face also holds islands of them, or bare carbon chains.", "crowding": "A fragment's binding weakens as in DFT's layers of it, or of one with the same two or more atoms other than H, and steeply beyond the densest, which a small cell can make too sharp for a large ligand. Any other, and NH3, is raised by the layer's spreading pressure times its van der Waals footprint, and if it's volatile by at most its binding. Any attraction in DFT's layers is left out, unless single atoms gather into islands. A gas with a calculated vapour pressure counts as volatile above 1e-4 Pa, a sharp switch that can itself start or stop the growth. Only this cycle's own layers lend their curves, so another cycle on this face may crowd the same fragment differently. A molecule that may lie on top of the layer takes almost no room, so one that evaporates slowly can pile up past a layer. A metal complex's saddle is raised as its reactants are, and any other by the mean of its two sides. There are no hydrogen bonds between unlike species, so NH3 and H2O are hindered too much. In 5678 of our rev-vdW-DF2 calculations of a fragment or a saddle in a layer of another, made after this rule was chosen, the mean rise was 0.52 eV, and 0.80 eV by this rule, whose mean error was 0.50 eV (77% of the rises' mean size). 40% of those layers were of O, CO, Cl or F, and 75% on pure metals. A full layer can jam, since a step's products need their whole size in it, which can give a false lack of growth. Growth can be very sensitive to those sizes: making one residue 7% smaller cut one cycle's a hundredfold, and giving fragments that differ only in H their own sizes, in place of one, moved some onsets by over 200 K, in several functionals alike. The model also assumes that H crowds only H, that bare metal atoms crowd only each other, that a co-reactant's own O, N, halogen, Si, B, Al or Zn species crowd only each other (but for O beside a halide or oxide precursor), and that all the rest crowd each other. In DFT's layers those groups do crowd each other. The assumption stands in for a real layer's defects and for reactions on top of it, so the groups' amounts can add up to more than a real face holds. One further run has a single group. Where a layer was calculated in two cells, and its lone fragment binds more strongly in the wider one than in the narrower, that gain is left out, as is any smaller repulsion."}, "checks_against_measurements": ["This model missed our pass mark against published processes (70% of each outcome right, and temperatures within 50 K, better than guessing their median and 75% in order). So did an earlier version, whose cases guided its changes. It ran at its own doses, on flat faces, and is fitted to no case, but wasn't built blind to any. Growth counted, self-limited or not, at any temperature that the paper tried, unless one foreign solid stayed favoured. The figures are rev-vdW-DF2's. Its new cases are too few for a pass. Of 6 processes that grew the metal, it grew it in 3, but all of those are just old cases with one more dose. In 6 that grew an oxide or a nitride, it grew no metal, but nothing else either. For 7 precursors, its temperatures of decomposition were a mean 219 K from the published ones (42% of the absolute temperature; +162 K with its sign), or 120 K (23%; +40 K) if their carbon can become graphite, against 85 K for guessing their median. Many of the published ones are only upper bounds, and one is disputed. On the old cases, which are no test of the changes, it grew the metal in 19 of the 24 that did (RPBE in 4, and rev-vdW-DF2 in 2 if every adsorbate crowds every other), and wrongly in 3 of the 11 that didn't. It was off by 78 K (16%; +58 K) in 18 lowest reported temperatures of growth, against 47 K for guessing, and by 267 K (50%; +255 K) in 8 of decomposition, or 126 K (24%; +37 K) with graphite, against 86 K. Temperatures outside 50 to 650 °C count as those ends, and without graphite 9 of the 15 precursors didn't decompose below 650 °C. Most of the processes that grew the metal burn the ligands of Ru, Rh or Ir, and none confirms the model's growth from a chloride, or of a silicide or an aluminide.", "The model also missed our pass mark on published processes for Co, Cu, Ni, Pt, W and four nitrides, with no silicide or aluminide among them. They were listed beforehand, but the model was then changed after runs on closely related cycles, and a few weren't calculated. In rev-vdW-DF2 it grew the metal in 13 of 15 that did (7 if every adsorbate crowds every other, and 4 in RPBE), though two of those were only a Cu precursor's own decomposition. The count stayed at 13 until more of nitrogen's steps were added, which made it 14, but that came after these results had been seen, so the gain is no test. It grew the metal in just 2 of 12 more that had been set aside as poorer tests. It grew a conducting nitride in 2 of 10 that did, and only from 450 °C. Of 28 that gave an oxide, another nitride or nothing, it wrongly grew the conductor in 11 (4 with that crowding), and nothing in 14. With O₂ or O₃ as the only co-reactant, all 12 processes of Co, Cu, Ni and W really gave oxides, but it gave the metal in 7. It was off by a mean 122 K (23% of the absolute temperature; +89 K with its sign) in 11 lowest reported temperatures of growth, most of all on the nitrides, against 79 K for guessing their median. In 11 temperatures of decomposition, many only bounds and none on Cu or Ni, it was off by 264 K (51%; +264 K), or 135 K (26%; +84 K) with graphite, against 66 K. Those figures count as 650 °C the 2 that didn't grow below that, and the 7 that didn't decompose (1 with graphite).", "Against the tabulated enthalpies of 26 whole reactions of 12 precursors (halides, carbonyls and RuO₄), for each molecule of precursor, the mean absolute error was 1.57 eV (47% of the mean size) in rev-vdW-DF2, 1.59 (47%) in r²SCAN+rVV10, 1.94 (57%) in optB88-vdW and 1.76 (52%) in RPBE. Every one was too far uphill in every method, so the methods' spread doesn't show this error. VASP repeated three of them in all but RPBE, and was a further 0.05 to 0.36 eV uphill (2% to 13% of the error). In rev-vdW-DF2, 93 differences between them of over 0.3 eV (5.1 on average) were 15% off, and 95% had the right sign. So rev-vdW-DF2 missed our pass mark (0.5 eV and 15%). For 3 that burn two precursors' ligands, the mean absolute error was 5.53 eV (8.9% of the mean size) in rev-vdW-DF2, 4.46 (7.1%) in r²SCAN+rVV10, 5.67 (9.1%) in optB88-vdW and 4.88 (7.8%) in RPBE. So rev-vdW-DF2 missed our pass mark (the same).", "Against 15 barriers of small molecules on Ru, Rh, Ir and NiAl, derived from measurements (three are those of functionals that match molecular beams, one of them RPBE), the mean absolute error was 0.41 eV (46% of the mean size) in rev-vdW-DF2, 0.50 (55%) in r²SCAN+rVV10, 0.35 (39%) in optB88-vdW and 0.16 (18%) in RPBE. On average rev-vdW-DF2 put the 7 from the gas 0.56 eV (77%) too low, the 5 splittings on the surface 0.29 eV (31%) too low and the 3 recombinations 0.28 eV (22%) too high. In rev-vdW-DF2, 29 differences between them of over 0.2 eV (0.87 on average) were 58% off, and 86% had the right sign. So rev-vdW-DF2 missed our pass mark (0.2 eV and 25%, with differences under 50% off and 85% right in sign). RPBE met it. Trends between faces are barely tested. No measured case had a halogen, a precursor or a large ligand, or was on Mo or a silicide.", "Against 9 binding energies of H, O and small molecules on Ru, Rh and Ir, derived from measurements, the mean absolute error was 0.33 eV (29% of the mean size) in rev-vdW-DF2, 0.49 (43%) in r²SCAN+rVV10, 0.33 (29%) in optB88-vdW and 0.29 (25%) in RPBE. In rev-vdW-DF2, all of them were too strong. RPBE's error is mostly that of NH₃ and two alkanes, which it binds too weakly or not at all. In rev-vdW-DF2, 7 differences between them of over 0.2 eV (0.61 on average) were 25% off, and 100% had the right sign. So rev-vdW-DF2 missed our pass mark (0.2 eV and 25%, with differences under 50% off and 85% right in sign). Trends between faces are barely tested. No measured case had a halogen, a precursor or a large ligand, or was on Mo or a compound."], "this_network": {"fragments": 103, "steps": {"with a saddle": 173, "with no saddle on their lowest proposed path": 7, "with an estimated top": 22, "dropped, since a fragment of theirs falls apart by itself": 2, "left out for want of a value": 3}, "layers": 15, "left_out": ["Hf(NH3)CpCl2* → Hf(HCl)(NH2)CpCl*", "HfCp(NH)Cl* + H* → HfCp(NH)* + HCl*", "HfCl2* + H* → HfCl* + HCl*"]}, "how_steps_are_given": "Each functional's list is the reaction energy and the barrier (electronic, in eV), and log10 of the rate constant per second at 200, 300 and 400 °C. All are for the bare face, and count from reactants that lie apart, so crowding changes them. A rate is the constant times each reactant's coverage, and a landing's is for one site at its dose's pressure. The bonds and the prefactor are rev-vdW-DF2's, and the prefactor goes with the electronic barrier at 300 °C. The lists of fastest steps rank only scissions, chosen transfers and desorption, and not additions or most other reverse steps, which may be faster.", "cycle": {"simulation": "rev-vdW-DF2's at 425 °C", "outcome": "self-limited growth, off the film's composition", "its last cycle's balance for each Hf atom, to two figures, without traces but with side reactions, which an endless supply of gas can make huge": "1.2 HfCpCl3(g) + 6.9e+06 N2H4(g) → 0.33 Hf3N4(s) + 0.17 HfCl4(g) + 1.2 CpH(g) + 0.31 NHNH(g) + 1e+06 H2(g) + 2.7e+06 N2(g) + 2.8 HCl(g) + 8.5e+06 NH3(g)", "route": "One closed route along that cycle's net flows, for one unit of Hf3N4. Others run beside it, so its net reaction needn't be the balance.", "net": {"reaction": "3 HfCpCl3(g) + 21/4 N2H4(g) → Hf3N4(s) + 3 CpH(g) + 3/2 H2(g) + 9/4 N2(g) + 9 HCl(g) + 2 NH3(g)", "electronic energy, and free energy at 200, 300 and 400 °C with each gas at 1 bar, in eV": {"rev-vdW-DF2": [1.91, -5.52, -6.69, -7.88], "r²SCAN+rVV10": [2.42, -5.01, -6.18, -7.37], "optB88-vdW": [1.83, -5.59, -6.77, -7.95], "RPBE": [2.88, -4.55, -5.72, -6.91]}, "agreement": "The functionals agree on the sign at 300 °C, where they differ by up to 1.05 eV, or 17% of its mean size."}, "doses": [{"dose": "HfCpCl3", "sum": "3 HfCpCl3(g) → 3 Hf(cyclo[CCHCHCHCH])Cl3* + 3/2 H2(g)", "steps": [{"step": "HfCpCl3(g) → HfCpCl3*", "times": "3", "rev-vdW-DF2": [-3.48, 0.0, 3.6, 3.6, 3.6], "r²SCAN+rVV10": [-4.06, 0.0, 3.6, 3.6, 3.6], "optB88-vdW": [-3.67, 0.0, 3.6, 3.6, 3.6], "RPBE": [-1.44, 0.0, 3.6, 3.6, 3.6]}, {"step": "HfCpCl3* → Hf(cyclo[CCHCHCHCH])Cl3* + H*", "times": "3", "rev-vdW-DF2": [-0.67, 1.0, 3.4, 5.0, 6.2], "r²SCAN+rVV10": [-0.95, 0.97, 3.7, 5.2, 6.3], "optB88-vdW": [-0.85, 1.0, 3.4, 5.0, 6.1], "RPBE": [-0.53, 1.08, 2.5, 4.3, 5.5], "bonds_at_the_saddle": "C–H 1.57 Å", "log10_prefactor": 13.8}, {"step": "2 H* → H2*", "times": "3/2", "rev-vdW-DF2": [0.57, 1.15, 0.9, 3.0, 4.5], "r²SCAN+rVV10": [0.92, 1.37, -1.5, 1.1, 2.9], "optB88-vdW": [0.73, 1.28, -0.5, 1.8, 3.5], "RPBE": [0.76, 1.35, -1.2, 1.3, 3.0], "bonds_at_the_saddle": "H–H 1.17 Å", "log10_prefactor": 13.1}, {"step": "H2* → H2(g)", "times": "3/2", "rev-vdW-DF2": [0.15, 0.15, 12.4, 12.5, 12.6], "r²SCAN+rVV10": [0.22, 0.22, 11.7, 11.9, 12.1], "optB88-vdW": [0.16, 0.16, 12.3, 12.5, 12.5], "RPBE": [-0.05, 0.0, 13.0, 13.1, 13.1], "log10_prefactor": 13.9}]}, {"dose": "N2H4", "sum": "3 Hf(cyclo[CCHCHCHCH])Cl3* + 21/4 N2H4(g) → Hf3N4(s) + 3 CpH(g) + 9/4 N2(g) + 9 HCl(g) + 2 NH3(g)", "steps": [{"step": "N2H4(g) → N2H4*", "times": "21/4", "rev-vdW-DF2": [-1.44, 0.0, 5.2, 5.1, 5.1], "r²SCAN+rVV10": [-1.6, 0.0, 5.2, 5.1, 5.1], "optB88-vdW": [-1.5, 0.0, 5.2, 5.1, 5.1], "RPBE": [-0.61, 0.0, 5.2, 5.1, 5.1]}, {"step": "N2H4* → NH2NH* + H*", "times": "21/4", "rev-vdW-DF2": [-0.71, 0.67, 7.0, 8.0, 8.7], "r²SCAN+rVV10": [-1.02, 0.65, 7.3, 8.2, 8.9], "optB88-vdW": [-0.89, 0.71, 6.6, 7.7, 8.4], "RPBE": [-0.9, 0.72, 6.5, 7.6, 8.4], "bonds_at_the_saddle": "N–H 1.39 Å", "log10_prefactor": 13.9}, {"step": "NH2NH* → NHNH* + H*", "times": "9/4", "rev-vdW-DF2": [-0.29, 1.02, 3.6, 5.1, 6.3], "r²SCAN+rVV10": [-0.49, 1.08, 2.9, 4.6, 5.8], "optB88-vdW": [-0.43, 0.99, 3.8, 5.3, 6.4], "RPBE": [-0.38, 1.09, 2.8, 4.5, 5.7], "bonds_at_the_saddle": "N–H 1.54 Å", "log10_prefactor": 14.1}, {"step": "NH2NH* → NH2* + NH*", "times": "3", "rev-vdW-DF2": [-1.36, 0.67, 7.0, 8.2, 9.0], "r²SCAN+rVV10": [-1.69, 0.71, 6.6, 7.8, 8.7], "optB88-vdW": [-1.54, 0.59, 7.9, 8.9, 9.6], "RPBE": [-1.55, 0.64, 7.4, 8.5, 9.3], "bonds_at_the_saddle": "N–N 1.89 Å", "log10_prefactor": 14.1}, {"step": "NHNH* → NHN* + H*", "times": "9/4", "rev-vdW-DF2": [0.34, 1.3, 0.6, 2.8, 4.3], "r²SCAN+rVV10": [0.17, 1.33, 0.3, 2.5, 4.1], "optB88-vdW": [0.23, 1.3, 0.7, 2.8, 4.4], "RPBE": [0.28, 1.33, 0.4, 2.6, 4.1], "bonds_at_the_saddle": "N–H 1.61 Å", "log10_prefactor": 14.2}, {"step": "NHN* → N2* + H*", "times": "9/4", "rev-vdW-DF2": [-0.25, 0.89, 5.3, 6.6, 7.6], "r²SCAN+rVV10": [-0.19, 0.91, 5.1, 6.5, 7.5], "optB88-vdW": [-0.29, 0.9, 5.2, 6.6, 7.5], "RPBE": [-0.56, 0.93, 4.9, 6.3, 7.3], "bonds_at_the_saddle": "N–H 1.42 Å", "log10_prefactor": 14.5}, {"step": "N2* → N2(g)", "times": "9/4", "rev-vdW-DF2": [0.69, 0.69, 8.0, 9.2, 9.9], "r²SCAN+rVV10": [0.78, 0.78, 7.1, 8.4, 9.3], "optB88-vdW": [0.75, 0.75, 7.4, 8.7, 9.5], "RPBE": [0.34, 0.34, 11.7, 12.2, 12.5], "log10_prefactor": 15.2}, {"step": "2 NH2* → NH3* + NH*", "rev-vdW-DF2": [1.08, 1.08, 3.5, 5.6, 7.1], "r²SCAN+rVV10": [1.15, 1.15, 2.7, 5.0, 6.6], "optB88-vdW": [1.06, 1.06, 3.7, 5.8, 7.3], "RPBE": [0.8, 0.8, 6.5, 8.1, 9.2], "bonds_at_the_saddle": "N–H 1.41 Å, N–H 1.25 Å", "log10_prefactor": 15.1}, {"step": "NH2* + NH* → NH3* + N*", "rev-vdW-DF2": [1.4, 1.4, -1.7, 1.1, 3.0], "r²SCAN+rVV10": [1.51, 1.51, -2.9, 0.1, 2.2], "optB88-vdW": [1.45, 1.45, -2.3, 0.6, 2.6], "RPBE": [1.52, 1.52, -2.9, 0.0, 2.1], "bonds_at_the_saddle": "N–H 1.44 Å, N–H 1.26 Å", "log10_prefactor": 13.4}, {"step": "NH3* → NH3(g)", "times": "2", "rev-vdW-DF2": [1.07, 1.07, 4.5, 6.3, 7.5], "r²SCAN+rVV10": [1.17, 1.17, 3.4, 5.4, 6.7], "optB88-vdW": [1.11, 1.11, 4.1, 5.9, 7.2], "RPBE": [0.59, 0.59, 9.6, 10.5, 11.1], "log10_prefactor": 15.7}, {"step": "Hf(cyclo[CCHCHCHCH])Cl3* + H* → HfCpCl3*", "times": "3", "rev-vdW-DF2": [0.67, 1.66, -5.8, -2.6, -0.4], "r²SCAN+rVV10": [0.95, 1.93, -8.5, -4.9, -2.4], "optB88-vdW": [0.85, 1.85, -7.7, -4.2, -1.8], "RPBE": [0.53, 1.61, -5.2, -2.2, 0.0], "bonds_at_the_saddle": "C–H 1.57 Å", "log10_prefactor": 12.0}, {"step": "HfCpCl3* + NH* → HfCp(NH)Cl3*", "times": "3", "rev-vdW-DF2": [-1.43, 0.6, 5.6, 6.7, 7.5], "r²SCAN+rVV10": [-1.42, 0.68, 4.7, 6.0, 6.9], "optB88-vdW": [-1.39, 0.63, 5.3, 6.5, 7.3], "RPBE": [-1.66, 0.59, 5.7, 6.8, 7.6], "bonds_at_the_saddle": "Hf–N 2.96 Å", "log10_prefactor": 12.0}, {"step": "HfCp(NH)Cl3* → HfCp(NH)Cl2* + Cl*", "times": "3", "rev-vdW-DF2": [0.04, 0.59, 6.4, 7.5, 8.3], "r²SCAN+rVV10": [-0.02, 0.62, 6.2, 7.3, 8.1], "optB88-vdW": [0.03, 0.59, 6.5, 7.6, 8.3], "RPBE": [0.22, 0.61, 6.2, 7.3, 8.1], "bonds_at_the_saddle": "Hf–Cl 4.14 Å", "log10_prefactor": 12.7}, {"step": "HfCp(NH)Cl2* → HfCp(NH)Cl* + Cl*", "times": "3", "rev-vdW-DF2": [0.07, 11.6, 11.7, 11.8], "r²SCAN+rVV10": [-0.21, 0.09, 11.4, 11.6, 11.7], "optB88-vdW": [-0.19, 0.07, 11.6, 11.7, 11.8], "RPBE": [-0.46, 0.07, 11.6, 11.8, 11.9], "bonds_at_the_saddle": "Hf–Cl 3.41 Å", "log10_prefactor": 12.4}, {"step": "HfCp(NH)Cl* → HfCp(NH)* + Cl*", "times": "3", "rev-vdW-DF2": [0.3, 0.77, 4.7, 6.1, 7.1], "r²SCAN+rVV10": [0.15, 0.67, 5.8, 7.1, 7.9], "optB88-vdW": [0.22, 0.71, 5.3, 6.7, 7.6], "RPBE": [0.07, 0.73, 5.1, 6.5, 7.4], "bonds_at_the_saddle": "Hf–Cl 3.42 Å", "log10_prefactor": 12.9}, {"step": "HfCp(NH)* → HfCpN* + H*", "times": "3", "rev-vdW-DF2": [0.54, 1.02, 2.8, 4.5, 5.7], "r²SCAN+rVV10": [0.34, 1.03, 2.7, 4.4, 5.6], "optB88-vdW": [0.4, 1.04, 2.5, 4.3, 5.5], "RPBE": [0.43, 1.07, 2.3, 4.1, 5.3], "bonds_at_the_saddle": "N–H 1.46 Å", "log10_prefactor": 13.5}, {"step": "HfCpN* → HfN* + (Cp)*", "times": "3", "note": "Its top is the highest of several saddles.", "rev-vdW-DF2": [0.52, 0.86, 3.8, 5.3, 6.4], "r²SCAN+rVV10": [0.59, 0.92, 3.3, 4.9, 6.0], "optB88-vdW": [0.46, 0.82, 4.3, 5.8, 6.8], "RPBE": [0.77, 1.25, -0.3, 1.9, 3.5], "bonds_at_the_saddle": "Hf–C 2.98 Å", "log10_prefactor": 12.9}, {"step": "(Cp)* + H* → CpH*", "times": "3", "rev-vdW-DF2": [0.61, 1.42, -2.8, -0.2, 1.7], "r²SCAN+rVV10": [0.62, 1.52, -3.9, -1.1, 0.9], "optB88-vdW": [0.63, 1.44, -3.0, -0.4, 1.5], "RPBE": [0.65, 1.5, -3.7, -0.9, 1.0], "bonds_at_the_saddle": "C–H 1.68 Å", "log10_prefactor": 12.3}, {"step": "CpH* → CpH(g)", "times": "3", "rev-vdW-DF2": [1.72, 1.72, -0.3, 2.8, 5.0], "r²SCAN+rVV10": [2.26, 2.26, -6.1, -1.9, 1.0], "optB88-vdW": [1.93, 1.93, -2.5, 1.0, 3.5], "RPBE": [0.63, 0.63, 11.4, 12.5, 13.1], "log10_prefactor": 18.0}, {"step": "HfN* → HfN(s), as at a kink, with no saddle by assumption", "times": "3", "reaction_energy_eV": {"rev-vdW-DF2": -3.27, "r²SCAN+rVV10": -3.31, "optB88-vdW": -3.12, "RPBE": -2.89}}, {"step": "3 HfN(s) + N* → Hf3N4(s)", "reaction_energy_eV": {"rev-vdW-DF2": -1.29, "r²SCAN+rVV10": -1.35, "optB88-vdW": -1.24, "RPBE": -0.97}}, {"step": "Cl* + H* → HCl(g)", "times": "9", "note": "No minimum was found for HCl*, whose pieces stand for it.", "rev-vdW-DF2": [2.85, 2.85, -15.3, -10.0, -6.4], "r²SCAN+rVV10": [3.38, 3.38, -20.9, -14.7, -10.3], "optB88-vdW": [3.08, 3.08, -17.7, -12.1, -8.1], "RPBE": [2.63, 2.63, -12.9, -8.1, -4.7], "log10_prefactor": 15.0}]}]}, "competing_reactions": {"fastest_steps_of_each_reactant_and_ligand": {"HfCpCl3*": [{"step": "HfCpCl3* → HfCpCl2* + Cl*", "rev-vdW-DF2": [-0.01, 0.31, 9.4, 9.9, 10.3], "r²SCAN+rVV10": [-0.07, 0.32, 9.3, 9.9, 10.3], "optB88-vdW": [-0.04, 0.3, 9.5, 10.0, 10.4], "RPBE": [-0.37, 0.3, 9.5, 10.0, 10.4], "bonds_at_the_saddle": "Hf–Cl 3.34 Å", "log10_prefactor": 12.7}, {"step": "HfCpCl3* → HfCl3* + (Cp)*", "note": "Its top is the highest of several saddles.", "rev-vdW-DF2": [0.46, 0.81, 5.1, 6.5, 7.6], "r²SCAN+rVV10": [0.33, 0.84, 4.8, 6.3, 7.3], "optB88-vdW": [0.39, 0.73, 5.9, 7.2, 8.1], "RPBE": [0.44, 0.81, 5.2, 6.6, 7.6], "bonds_at_the_saddle": "Hf–C 2.35 Å", "log10_prefactor": 13.7}, {"step": "HfCpCl3* → Hf(cyclo[CCHCHCHCH])Cl3* + H*", "values": "as above"}, {"step": "HfCpCl3* → HfCpCl3(g)", "rev-vdW-DF2": [3.48, 3.48, -17.2, -10.9, -6.5], "r²SCAN+rVV10": [4.06, 4.06, -23.4, -16.0, -10.9], "optB88-vdW": [3.67, 3.67, -19.3, -12.6, -8.0], "RPBE": [1.44, 1.44, 4.5, 7.0, 8.8], "log10_prefactor": 19.7}], "N2H4*": [{"step": "N2H4* → 2 NH2*", "rev-vdW-DF2": [-2.72, 0.23, 11.7, 12.0, 12.2], "r²SCAN+rVV10": [-3.13, 0.28, 11.2, 11.6, 11.9], "optB88-vdW": [-2.89, 0.19, 12.2, 12.4, 12.6], "RPBE": [-2.78, 0.22, 11.8, 12.1, 12.3], "bonds_at_the_saddle": "N–N 1.69 Å", "log10_prefactor": 14.0}, {"step": "N2H4* → NH2NH* + H*", "values": "as above"}, {"step": "N2H4* → N2H4(g)", "rev-vdW-DF2": [1.44, 1.44, 2.5, 5.0, 6.8], "r²SCAN+rVV10": [1.6, 1.6, 0.9, 3.7, 5.6], "optB88-vdW": [1.5, 1.5, 2.0, 4.6, 6.4], "RPBE": [0.61, 0.61, 11.4, 12.4, 13.0], "log10_prefactor": 17.7}], "(Cp)*": [{"step": "(Cp)* → cyclo[CCHCHCHCH]* + H*", "rev-vdW-DF2": [0.37, 1.6, -3.6, -0.8, 1.1], "r²SCAN+rVV10": [0.07, 1.48, -2.3, 0.2, 2.0], "optB88-vdW": [0.23, 1.56, -3.1, -0.5, 1.4], "RPBE": [0.3, 1.57, -3.2, -0.5, 1.3], "bonds_at_the_saddle": "C–H 1.68 Å", "log10_prefactor": 13.2}]}, "the_precursor_alone": {"about": "One dose and purge of the precursor on the clean face at 400 °C, in rev-vdW-DF2's simulation.", "gases_given_off_less_taken_up_per_nm2": {"HfCpCl3(g)": -1.6, "H2(g)": 0.81}, "left_on_each_nm2": {"Hf(cyclo[CCHCHCHCH])Cl3*": 1.6}, "one_of_its_routes": "HfCpCl3(g) → Hf(cyclo[CCHCHCHCH])Cl3* + 1/2 H2(g)", "steps": [{"step": "HfCpCl3(g) → HfCpCl3*", "values": "as above"}, {"step": "HfCpCl3* → Hf(cyclo[CCHCHCHCH])Cl3* + H*", "values": "as above"}, {"step": "2 H* → H2*", "times": "1/2", "values": "as above"}, {"step": "H2* → H2(g)", "times": "1/2", "values": "as above"}]}, "by_thermodynamics": {"about": "Each reactant's most favourable overall reaction by itself or with the film, whatever its rate, among the calculated solids and this network's gases, by rev-vdW-DF2's free energy at 300 °C.", "HfCpCl3": {"reaction": "HfCpCl3(g) → 1/4 HfC(s) + 7/2 C(s) + 3/4 HfCl4(g) + 5/4 CH4(g)", "electronic energy, and free energy at 200, 300 and 400 °C with each gas at 1 bar, in eV": {"rev-vdW-DF2": [-1.41, -1.97, -2.07, -2.16], "r²SCAN+rVV10": [-1.4, -1.96, -2.06, -2.15], "optB88-vdW": [-1.45, -2.01, -2.11, -2.2], "RPBE": [-1.06, -1.62, -1.72, -1.81]}, "agreement": "The functionals agree on the sign at 300 °C, where they differ by up to 0.39 eV, or 20% of its mean size."}, "N2H4": {"reaction": "6 HfN(s) + N2H4(g) → 2 Hf3N4(s) + 2 H2(g)", "electronic energy, and free energy at 200, 300 and 400 °C with each gas at 1 bar, in eV": {"rev-vdW-DF2": [-2.04, -2.77, -2.83, -2.89], "r²SCAN+rVV10": [-2.75, -3.48, -3.53, -3.6], "optB88-vdW": [-2.42, -3.15, -3.21, -3.27], "RPBE": [-1.13, -1.86, -1.92, -1.98]}, "agreement": "The functionals agree on the sign at 300 °C, where they differ by up to 1.61 eV, or 56% of its mean size."}}, "decomposition_in_the_gas": {"method": "Single points in Gaussian bases in our DFT code, on PBE0-D3(BJ) structures, for the single steps that a search with the learned potential OrbMol-v2 found likeliest. Saddles have transition-state theory's rates, and bonds that break without one a ceiling, from rejoining at every collision. The rates are for 10 Pa of the vapour in 100 Pa of N2, and are forward ones alone, so less is lost where the products rejoin. Surfaces, chains and routes of several steps aren't counted, and can be far faster. Against 5 measured rates of silanes' and aluminium alkyls' eliminations at high pressure, the rates were off by a mean factor of 18.1 in ωB97M-V, 19.8 in PBE0-D3(BJ) and 86.0 in r²SCAN-D4. As free-energy barriers, in ωB97M-V, 8 differences between them of over 0.2 eV (0.68 on average) were 29% off, and 100% had the right sign. So ωB97M-V missed our pass mark (tenfold, with differences under 50% off and 85% right in sign). No transition metal's rate was checked, nor the slowing at low pressure. These rates aren't in the simulation.", "HfCpCl3": {"fastest_at_400_°C": "HfCpCl3 → HfCl3 + Cp", "log10 of a ceiling on the calculated channels' forward rate per second at 200, 300 and 400 °C": {"ωB97M-V": [-28.7, -20.4, -14.6], "PBE0-D3(BJ)": [-27.5, -19.4, -13.7], "r²SCAN-D4": [-26.0, -18.2, -12.7], "ωB97M(2)": [-30.4, -21.8, -15.7], "CCSD(T)": [-29.0, -20.6, -14.7]}}, "N2H4": {"fastest_at_400_°C": "N2H4 → 2 NH2", "doubts": ["The total lacks N2H4 → NHNH + H2, which has no rate but may be faster."], "log10 of a ceiling on the calculated channels' forward rate per second at 200, 300 and 400 °C": {"ωB97M-V": [-16.7, -11.6, -8.0], "PBE0-D3(BJ)": [-16.1, -11.1, -7.6], "r²SCAN-D4": [-13.5, -9.0, -5.9], "ωB97M(2)": [-16.8, -11.7, -8.1], "CCSD(T)": [-15.6, -10.7, -7.3]}}}}, "simulated_growth": {"about": "Simulated every 25 °C. Growth is the metal's atoms a nm² in the last cycle, and counts from 0.15. It's unlimited, as in chemical vapour deposition, if it's over 30 or if a dose of the precursor by itself still deposits over a quarter as much after 200 to 1,900 s of it, on the shared steps, which lack any traps or routes that this cycle's add. That deposit may then still be changing, by tenfold or more. What one reactant deposits otherwise is named at about that share, and etching is a net loss of the metal. Such rates assume an endless supply of gas. Self-limited growth needn't be saturated, since the cycle may clear the residues that stop a reactant by itself. A window is where growth is self-limited, the metal's share of the deposit is within 9 at.% of the film's, the precursor doesn't go on depositing with its residues, and no foreign solid is named. One is named only if it's favoured at the end of every dose (in unlimited growth, of the precursor's), among the elements and the incomplete set of compounds, nearly all binary, that were calculated. The face also has to hold over one atom a nm² of each of its foreign elements, even if only in whole ligands, so a solid may be favoured within a window too. Of several, the one that gains most for each of its atoms is named, though another may be more stable. Here a deposit with over 7 N for 6 Hf is off the film's composition too, since Hf3N4 would otherwise count as HfN. Wherever growth passed those tests as self-limited, up to five cycles were also run with the precursor's dose 100 times as long, and likewise with that of any co-reactant with Al or Zn. The precursor's part of a deposit is its metal, and that co-reactant's is all the rest. Unless that part was then under 4.5 atoms a nm², or under 7.5 times the usual growth, whole runs followed with the dose 10 and 100 times as long, and one that swings gives its mean. A rise from one length to the next is steep if each usual dose's length adds over 0.15 atoms a nm², and over a quarter of the usual growth. Growth doesn't count as self-limited where that part passes 45 atoms a nm² (80 for the precursor on a metal, with a co-reactant of Si or B, or with one of Al or Zn where the precursor alone deposits under 0.15) with or after a steep rise, even if it then levels off. Where the hundredfold dose gave under 45, but over 13.5 and over 22.5 times the usual growth, a dose 1,000 times as long was run too, which counts only if its own rise is steep. All those runs start from the clean face, which a longer dose can poison sooner, so a rise can be missed. The amounts are given up to 400 °C, and not for the further runs. All four functionals put every checked deposition from a halide, a carbonyl or RuO4 too far uphill, by about half of its enthalpy's mean size, so a lack of growth, or etching, may be false even where they agree.", "doubt": "On a nitride the model has only some of the states through which a real cycle may run, and the metal has to lose its halogens and organic ligands before it joins the film. That can decide the outcome, so a lack of growth may be false. Any metal from the precursor by itself grows at this compound face's rates, though it would soon cover the face, so such growth may be false. The precursor's carbon has no sink in the model's main runs, so any that stays shuts the face, and limits the growth by assumption. A lack of deposition by the precursor alone, or a window's upper end, is therefore no sign that it's stable. In the other limit, if its carbon can also become graphite with no barrier, which may be too easy, the precursor alone first goes on depositing at 575 °C in rev-vdW-DF2. Only bare C atoms and chains become graphite, so any other fragments can jam the face, and delay that by over 100 K. Near or below the simulated amounts of NH2*, DFT's layers rebuild the face or react, so their saturation is unsure, and a real face may go on reacting.", "rev-vdW-DF2": {"outcomes": {"50 to 400 °C": "no growth of HfN", "425 to 575 °C": "self-limited growth, off the film's composition", "600 to 625 °C": "self-limited growth, off the film's composition; the precursor by itself deposits more if its residues can form HfC", "650 °C": "growth, off the film's composition; the deposit rises steeply with a longer dose of HfCpCl3, to several layers; the precursor by itself deposits more if its residues can form HfC"}, "°C": [100, 150, 200, 250, 300, 350, 400], "Hf in a cycle": [0, 0, 0, 0, 0, 0, 0.091], "N in a cycle": [0, 0, 0, 0, 0, 0.0051], "Hf from the precursor alone, with no sink for its carbon": [0, 0, 0, 0, 0, 0, 0], "Hf from the precursor alone, if its residues can form solids, and its carbon graphite, with no barrier": [0, 0, 0, 0, 0, 0, 0], "C left in broken ligands by its first dose": [6.9, 7.2, 5.3, 7.1, 8.1, 8.1, 8.1], "at_400_°C_where_the_cycles_give_no_growth": {"left_on_each_nm2": {"HfCp(NH)Cl3*": 1.8, "Cl*": 1.0}, "most_limiting_step": "Cl* + H* → HCl(g), in the dose and purge of N2H4. Its barrier on the bare face is 2.85 eV. Made ten times faster both ways, it raises the growth a few cycles later from 0.091 to 0.45, the most of 38 tried that pile up no residue. Over the last 20 of 200 more cycles the mean growth is 0.45 with that haste, and 0.091 without."}}, "r²SCAN+rVV10": {"outcomes": {"50 to 200 °C": "no growth of HfN", "225 to 400 °C": "no growth of HfN, with solid C favoured", "425 to 475 °C": "no growth of HfN", "500 to 625 °C": "self-limited growth, off the film's composition", "650 °C": "self-limited growth, off the film's composition; the precursor by itself deposits more if its residues can form HfC"}, "°C": [100, 150, 200, 250, 300, 350, 400], "Hf in a cycle": [0, 0, 0, 0, 0, 0, 0], "N in a cycle": [0, 0, 0, 0, 0, 0, 0], "Hf from the precursor alone, with no sink for its carbon": [0, 0, 0, 0, 0, 0, 0], "Hf from the precursor alone, if its residues can form solids, and its carbon graphite, with no barrier": [0, 0, 0, 0, 0, 0, 0], "C left in broken ligands by its first dose": [8.0, 7.7, 7.0, 8.0, 8.1, 8.1, 8.1], "at_400_°C_where_the_cycles_give_no_growth": {"left_on_each_nm2": {"HfCp(NH)Cl3*": 2.2, "NH*": 1.5, "Cl*": 0.084}, "most_limiting_step": "Cl* + H* → HCl(g), in the dose and purge of N2H4. Its barrier on the bare face is 3.38 eV. Made ten times faster both ways, it raises the growth a few cycles later from 0.0015 to 0.0042, the most of 33 tried that pile up no residue. Over the last 20 of 200 more cycles the mean growth is 0.0041 with that haste, and 0.0015 without."}}, "optB88-vdW": {"outcomes": {"50 to 225 °C": "no growth of HfN", "250 to 275 °C": "no growth of HfN, with solid C favoured", "300 to 425 °C": "no growth of HfN", "450 to 575 °C": "self-limited growth, off the film's composition", "600 to 650 °C": "self-limited growth, off the film's composition; the precursor by itself deposits more if its residues can form HfC"}, "°C": [100, 150, 200, 250, 300, 350, 400], "Hf in a cycle": [0, 0, 0, 0, 0, 0, 0.028], "N in a cycle": [0, 0, 0, 0, 0, 0, 0.037], "Hf from the precursor alone, with no sink for its carbon": [0, 0, 0, 0, 0, 0, 0], "Hf from the precursor alone, if its residues can form solids, and its carbon graphite, with no barrier": [0, 0, 0, 0, 0, 0, 0], "C left in broken ligands by its first dose": [7.5, 5.6, 6.1, 8.0, 8.1, 8.1, 8.1], "at_400_°C_where_the_cycles_give_no_growth": {"left_on_each_nm2": {"HfCp(NH)Cl3*": 1.8, "Cl*": 1.5, "NH*": 0.091}, "most_limiting_step": "Cl* + H* → HCl(g), in the dose and purge of N2H4. Its barrier on the bare face is 3.08 eV. Made ten times faster both ways, it raises the growth a few cycles later from 0.028 to 0.11, the most of 34 tried that pile up no residue. Over the last 20 of 200 more cycles the mean growth is 0.11 with that haste, and 0.028 without."}}, "RPBE": {"outcomes": {"50 to 250 °C": "no growth of HfN", "275 to 325 °C": "no growth of HfN, with solid C favoured", "350 to 450 °C": "no growth of HfN", "475 to 550 °C": "self-limited growth, off the film's composition", "575 to 650 °C": "self-limited growth, off the film's composition; the precursor by itself deposits more if its residues can form HfC"}, "°C": [100, 150, 200, 250, 300, 350, 400], "Hf in a cycle": [0, 0, 0, 0, 0, 0, 0.023], "N in a cycle": [0, 0, 0, 0, 0, 0, 0.031], "Hf from the precursor alone, with no sink for its carbon": [0, 0, 0, 0, 0, 0, 0], "Hf from the precursor alone, if its residues can form solids, and its carbon graphite, with no barrier": [0, 0, 0, 0, 0, 0, 0], "C left in broken ligands by its first dose": [0.0073, 0.05, 0.23, 0.67, 1.4, 2.0, 3.6], "at_400_°C_where_the_cycles_give_no_growth": {"left_on_each_nm2": {"Cl*": 4.7, "NH*": 0.51}, "most_limiting_step": "Cl* + H* → HCl(g), in the dose and purge of N2H4. Its barrier on the bare face is 2.63 eV. Made ten times faster both ways, it raises the growth a few cycles later from 0.023 to 0.093, the most of 30 tried that pile up no residue. Over the last 20 of 200 more cycles the mean growth is 0.095 with that haste, and 0.023 without."}}, "rev-vdW-DF2, if every adsorbate crowds every other": {"50 to 250 °C": "no growth of HfN", "275 to 325 °C": "no growth of HfN, with solid C favoured", "350 °C": "self-limited growth, off the film's composition", "375 °C": "no growth of HfN", "400 to 600 °C": "self-limited growth, off the film's composition", "625 to 650 °C": "self-limited growth, off the film's composition; the precursor by itself deposits more if its residues can form HfC"}, "rev-vdW-DF2, if a metal atom can join or leave the film with one halogen, as at a kink": {"50 to 400 °C": "no growth of HfN", "425 to 550 °C": "self-limited growth, off the film's composition", "575 to 625 °C": "self-limited growth, off the film's composition; the precursor by itself deposits more if its residues can form HfC", "650 °C": "growth, off the film's composition; the deposit rises steeply with a longer dose of HfCpCl3, to several layers; the precursor by itself deposits more if its residues can form HfC"}}, "one_simulated_cycle": {"about": "Only the largest amounts are given.", "doses": [{"dose": "HfCpCl3", "gases_given_off_less_taken_up": {"HfCpCl3(g)": -0.35, "H2(g)": 0.19, "HfCl4(g)": 0.05, "N2(g)": 0.0072, "HCl(g)": 0.005}, "left_after_its_purge": {"Cl*": 2.8, "HfCp(NH)Cl3*": 0.92, "Hf(cyclo[CCHCHCHCH])Cl3*": 0.34, "cyclo[CCHCHCHCH]*": 0.053}, "change_in_solids": {}}, {"dose": "N2H4", "gases_given_off_less_taken_up": {"NH3(g)": 2500000, "N2H4(g)": -2000000, "N2(g)": 790000, "H2(g)": 310000, "HCl(g)": 0.83, "CpH(g)": 0.34, "NHNH(g)": 0.092}, "left_after_its_purge": {"Cl*": 2.8, "HfCp(NH)Cl3*": 0.94}, "change_in_solids": {"Hf3N4(s)": 0.097}}]}, "simulated_window_up_to_400_°C": {"rev-vdW-DF2": "none", "r²SCAN+rVV10": "none", "optB88-vdW": "none", "RPBE": "none", "agreement": "No functional has one.", "rev-vdW-DF2, if every adsorbate crowds every other": "none", "rev-vdW-DF2, if the steps whose tops weren't found have no barrier": "none", "rev-vdW-DF2, if a metal atom can join or leave the film with one halogen, as at a kink": "none"}}